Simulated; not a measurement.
{"layers_of": "NH", "formula": "HN", "series": "Only the coverage changes.", "face": "Ru(10-15)", "about": "Part of a network of reactions for the thermal atomic layer deposition of Ru on itself. The slab was cut from the crystal at rev-vdW-DF2's lattice (a = 2.711, c = 4.276 Å), and is 7.2 Å thick, with its lowest 50% of atoms held. It has narrow (0001) terraces, between steps of both close-packed sorts. In rev-vdW-DF2's tests of this slab with Cl, CO and an adatom, a finer k-mesh than the energies' moved an energy of adsorption by up to 0.01 eV (0.6%), a wider cell (where the site was the same) by 0.01 eV (0.6%), and more held layers by 0.13 eV (7.0%), where the percentages are of those energies' mean size.", "method": "Plane-wave PAW DFT in our DFT code. rev-vdW-DF2 made the structures and vibrations, from starts that learned potentials proposed, and r²SCAN+rVV10, optB88-vdW and RPBE are single points on those structures. optB88-vdW is close kin to rev-vdW-DF2, so their agreement shows little. RPBE has no dispersion, so it binds large fragments too weakly, to the slab and to each other. A star marks what is adsorbed. Energies are electronic, with no zero-point energy unless they say so. PET-MAD ran with D3 dispersion. The slab is Ru80, with its lowest 40 atoms held, in a cell of 1.35 nm² by 22.5 Å, with a dipole correction. Its k-mesh is 2×2 shifted for structures and 3×3 for energies, which are extrapolated from a Gaussian smearing of 0.2 eV. Each energy had a search for lower electronic states. rev-vdW-DF2's also tested for a magnet, and the other methods have spin only where it found one. Each layer is the lowest that was found with every copy whole and touching the slab, and with no atom of the slab over about 1.8 Å from its site. It has to repeat with the cell, so an order that doesn't fit is missed. Copies may not come within bonding distance, of about 1.25 single bonds, except by metal, Si or B atoms, or as bare P. Nothing here tests a layer against breaking up, or against a compound of the film.", "known_errors": ["Against 9 binding energies of H, O and small molecules on Ru, Rh and Ir, derived from measurements, the mean absolute error was 0.33 eV (29% of the mean size) in rev-vdW-DF2, 0.49 (43%) in r²SCAN+rVV10, 0.33 (29%) in optB88-vdW and 0.29 (25%) in RPBE. In rev-vdW-DF2, all of them were too strong. RPBE's error is mostly that of NH₃ and two alkanes, which it binds too weakly or not at all. In rev-vdW-DF2, 7 differences between them of over 0.2 eV (0.61 on average) were 25% off, and 100% had the right sign. So rev-vdW-DF2 missed our pass mark (0.2 eV and 25%, with differences under 50% off and 85% right in sign). Trends between faces are barely tested. No measured case had a halogen, a precursor or a large ligand, or was on Mo or a compound.", "Against the 7 densest layers seen in vacuum on Ru and Rh, the mean absolute error was 0.10 of a layer (17% of the mean size) in rev-vdW-DF2, 0.14 (23%) in r²SCAN+rVV10, 0.10 (17%) in optB88-vdW and 0.08 (14%) in RPBE. Ours end where one more molecule binds by under 30 kT, partly at assumed temperatures, and Cl's and Br's were 56% and 31% too dense in rev-vdW-DF2, though slow sticking may limit the measured ones. Against 2 measured falls of binding with coverage on Ru, the mean absolute error was 0.18 eV (41% of the mean size) in rev-vdW-DF2, 0.15 (34%) in r²SCAN+rVV10, 0.18 (40%) in optB88-vdW and 0.07 (16%) in RPBE. So rev-vdW-DF2 met our pass mark (20% in the layers, and 0.2 eV and 50% in the falls). No measured case was of a large ligand, or on Mo or a compound.", "For 42 random fragments and faces, a search twice as long from another seed differed by 0.010 eV a copy on average over 216 counts (4% of their mean change with coverage), and 0.24 at worst, where no atom of the slab had moved by over 0.8 Å. Where one had, it was 0.037 eV a copy on average over 69 counts (11% of their mean change with coverage), and 0.23 at worst.", "In 54 random cases with no spin in the narrower cells, VASP's r²SCAN+rVV10 gave the changes in a copy's mean energy with coverage within 0.011 eV of this program's on average (2.4% of their mean size), and 0.05 eV at worst."], "search": "At each count the learned potential PET-MAD began 80 to 96 relaxations, of ordered and random arrangements and of changes to the lowest. Another learned potential also ranked the lowest, with short anneals. DFT relaxed up to 5 of each count, and a lower one may exist.", "reaction": "NH3(g) → NH* + H2(g)", "how_to_read": "A further copy's energy is the mean for those added since the row before. Structures have z from the clean slab's highest atom. Distances between copies leave out H. Only the last listed copy vibrates, with everything else still, and it needn't be a typical one.", "clean_face_in_rev-vdW-DF2": {"sides_Å": [[12.57, 0.0], [-1.17, 10.78]], "repeats_of_its_smallest_cell": 4, "work_function_eV": 4.87, "highest_atoms_Å": "Ru 11.09 9.38 -2.29; Ru 11.38 6.69 -2.30; Ru 11.67 3.99 -2.30; Ru 11.97 1.30 -2.30; Ru 3.05 8.51 -1.58; Ru 3.34 5.82 -1.58; Ru 3.63 3.12 -1.58; Ru 3.93 0.43 -1.58; Ru 9.04 7.80 -1.49; Ru 9.34 5.10 -1.49; Ru 9.63 2.41 -1.49; Ru 8.75 10.49 -1.49; Ru 0.99 6.92 -0.91; Ru 1.29 4.23 -0.91; Ru 1.58 1.53 -0.91; Ru 0.70 9.62 -0.91; Ru 6.67 8.90 -0.76; Ru 6.97 6.21 -0.76; Ru 7.26 3.52 -0.76; Ru 7.55 0.82 -0.76; Ru 11.30 8.04 -0.15; Ru 11.60 5.35 -0.15; Ru 11.89 2.65 -0.15; Ru 11.01 10.74 -0.15; Ru 4.74 7.33 0.00; Ru 5.03 4.64 0.00; Ru 5.32 1.94 0.00; Ru 4.44 10.03 0.00"}, "layers": [{"copies": 1, "per_nm²": 0.7, "each_further_copy_eV": {"rev-vdW-DF2": -0.7, "r²SCAN+rVV10": -0.7, "optB88-vdW": -0.66, "RPBE": -0.21, "range": "0.49 eV, 86% of their mean size (0.04 eV without RPBE)", "signs": "agree"}, "in_rev-vdW-DF2": {"copies_by_their_bonds": {"N to 3 Ru": 1}, "bonds_to_the_slab_Å": {"N–Ru": "2.02 to 2.05"}, "mean_bader_charge_e": -0.65, "work_function_eV": 4.71, "largest_move_of_a_slab_atom_Å": 0.07, "the_last_copy's_wavenumbers_cm-1": "317 373 585 643 690 3373", "structure_Å": "N 5.95 6.10 1.09; H 6.30 6.14 2.05"}}, {"copies": 4, "per_nm²": 3.0, "each_further_copy_eV": {"rev-vdW-DF2": -0.65, "r²SCAN+rVV10": -0.67, "optB88-vdW": -0.63, "RPBE": -0.1, "range": "0.57 eV, 111% of their mean size (0.04 eV without RPBE)", "signs": "agree"}, "mean_of_all_copies_eV": {"rev-vdW-DF2": -0.66, "r²SCAN+rVV10": -0.68, "optB88-vdW": -0.64, "RPBE": -0.13}, "in_rev-vdW-DF2": {"copies_by_their_bonds": {"N to 3 Ru": 3, "N to 4 Ru": 1}, "bonds_to_the_slab_Å": {"N–Ru": "1.98 to 2.21"}, "to_the_nearest_other_copy_Å": "3.88 to 4.06", "mean_bader_charge_e": -0.68, "work_function_eV": 4.28, "largest_move_of_a_slab_atom_Å": 0.15, "the_last_copy_is_bonded": "N to 3 Ru", "the_last_copy's_wavenumbers_cm-1": "403 426 526 644 716 3355", "structure_Å": "N 9.83 6.52 0.14; H 9.25 6.46 0.98; N 5.92 6.09 1.10; H 6.26 6.13 2.06; N 0.24 4.10 0.79; H 0.64 4.15 1.73; N -0.36 9.52 0.79; H 0.05 9.56 1.73"}}, {"copies": 8, "per_nm²": 5.9, "each_further_copy_eV": {"rev-vdW-DF2": -0.41, "r²SCAN+rVV10": -0.4, "optB88-vdW": -0.38, "RPBE": 0.18, "range": "0.59 eV, 172% of their mean size (0.03 eV without RPBE)", "signs": "differ, but only by RPBE's"}, "mean_of_all_copies_eV": {"rev-vdW-DF2": -0.53, "r²SCAN+rVV10": -0.54, "optB88-vdW": -0.51, "RPBE": 0.02}, "in_rev-vdW-DF2": {"copies_by_their_bonds": {"N to 3 Ru": 6, "N to 4 Ru": 2}, "bonds_to_the_slab_Å": {"N–Ru": "1.97 to 2.23"}, "to_the_nearest_other_copy_Å": "3.68 to 3.89", "mean_bader_charge_e": -0.69, "work_function_eV": 3.79, "largest_move_of_a_slab_atom_Å": 0.15, "the_last_copy_is_bonded": "N to 3 Ru", "the_last_copy's_wavenumbers_cm-1": "407 419 533 627 717 3367", "structure_Å": "N 10.41 1.14 0.13; H 9.84 1.08 0.98; N 3.31 8.52 0.52; H 2.53 8.44 1.19; N 6.61 0.71 1.09; H 7.01 0.75 2.03; N 3.90 3.14 0.52; H 3.12 3.05 1.19; N 9.83 6.53 0.13; H 9.26 6.47 0.98; N 6.02 6.10 1.09; H 6.42 6.14 2.03; N 0.25 4.14 0.82; H 0.64 4.21 1.76; N -0.33 9.53 0.82; H 0.06 9.60 1.76"}}, {"copies": 12, "per_nm²": 8.9, "each_further_copy_eV": {"rev-vdW-DF2": 0.01, "r²SCAN+rVV10": 0.01, "optB88-vdW": 0.01, "RPBE": 0.52, "range": "0.51 eV, 371% of their mean size (0.00 eV without RPBE)", "signs": "too near zero to tell"}, "mean_of_all_copies_eV": {"rev-vdW-DF2": -0.35, "r²SCAN+rVV10": -0.35, "optB88-vdW": -0.34, "RPBE": 0.19}, "in_rev-vdW-DF2": {"copies_by_their_bonds": {"N to 3 Ru": 8, "N to 4 Ru": 2, "N to 2 Ru": 2}, "bonds_to_the_slab_Å": {"N–Ru": "1.94 to 2.15"}, "to_the_nearest_other_copy_Å": "2.71 to 3.02", "mean_bader_charge_e": -0.65, "work_function_eV": 3.42, "largest_move_of_a_slab_atom_Å": 0.21, "the_last_copy_is_bonded": "N to 4 Ru", "the_last_copy's_wavenumbers_cm-1": "393 397 477 840 866 3326", "structure_Å": "N -0.20 9.52 0.80; H 0.29 9.57 1.70; N 0.38 4.13 0.80; H 0.88 4.18 1.70; N 6.51 0.70 1.16; H 6.85 0.73 2.13; N 9.02 3.71 0.03; H 9.42 3.75 0.98; N 8.43 9.10 0.03; H 8.83 9.14 0.98; N 10.41 1.13 0.14; H 9.88 1.07 1.02; N 5.93 6.09 1.16; H 6.27 6.12 2.13; N 0.77 1.45 0.93; H 1.20 1.50 1.87; N 0.19 6.84 0.93; H 0.61 6.89 1.87; N 4.92 3.27 1.46; H 5.45 3.33 2.34; N 4.34 8.66 1.46; H 4.87 8.72 2.34; N 9.83 6.52 0.14; H 9.29 6.46 1.02"}}, {"copies": 16, "per_nm²": 11.8, "each_further_copy_eV": {"rev-vdW-DF2": 0.5, "r²SCAN+rVV10": 0.51, "optB88-vdW": 0.54, "RPBE": 1.24, "range": "0.74 eV, 106% of their mean size (0.04 eV without RPBE)", "signs": "agree"}, "mean_of_all_copies_eV": {"rev-vdW-DF2": -0.14, "r²SCAN+rVV10": -0.14, "optB88-vdW": -0.12, "RPBE": 0.45}, "in_rev-vdW-DF2": {"copies_by_their_bonds": {"N to 3 Ru": 13, "N to 4 Ru": 2, "N to 2 Ru": 1}, "bonds_to_the_slab_Å": {"N–Ru": "1.93 to 2.15"}, "to_the_nearest_other_copy_Å": "2.67 to 2.91", "mean_bader_charge_e": -0.65, "work_function_eV": 3.09, "largest_move_of_a_slab_atom_Å": 0.4, "the_last_copy_is_bonded": "N to 3 Ru", "the_last_copy's_wavenumbers_cm-1": "442 473 512 684 715 3339", "structure_Å": "N 0.23 4.12 0.89; H 0.69 4.14 1.81; N 0.12 6.83 0.96; H 0.41 6.87 1.95; N 6.25 6.04 1.13; H 6.58 6.04 2.10; N 5.06 3.24 1.52; H 5.66 3.33 2.36; N 5.83 8.78 1.19; H 6.30 8.80 2.10; N -0.36 9.50 0.88; H 0.09 9.58 1.80; N 0.51 1.42 1.09; H 0.90 1.46 2.04; N 2.96 0.24 0.12; H 3.26 0.27 1.10; N 9.78 6.52 0.15; H 9.19 6.45 0.99; N 6.76 0.81 1.11; H 7.16 0.82 2.05; N 9.03 3.71 0.01; H 9.45 3.75 0.96; N 8.48 9.10 -0.05; H 8.85 9.13 0.91; N 10.35 1.12 0.14; H 9.77 1.07 0.99; N 3.45 5.81 0.53; H 2.65 5.74 1.16; N 2.64 3.09 0.07; H 3.03 3.14 1.03; N 3.27 8.56 0.44; H 2.48 8.43 1.07"}}, {"copies": 20, "per_nm²": 14.8, "each_further_copy_eV": {"rev-vdW-DF2": 0.94, "r²SCAN+rVV10": 1.0, "optB88-vdW": 0.94, "RPBE": 1.56, "range": "0.62 eV, 56% of their mean size (0.06 eV without RPBE)", "signs": "agree"}, "mean_of_all_copies_eV": {"rev-vdW-DF2": 0.08, "r²SCAN+rVV10": 0.09, "optB88-vdW": 0.09, "RPBE": 0.67}, "in_rev-vdW-DF2": {"copies_by_their_bonds": {"N to 3 Ru": 12, "N to 2 Ru": 4, "N to 4 Ru": 4}, "bonds_to_the_slab_Å": {"N–Ru": "1.97 to 2.14"}, "to_the_nearest_other_copy_Å": "2.61 to 2.71", "mean_bader_charge_e": -0.62, "work_function_eV": 3.02, "largest_move_of_a_slab_atom_Å": 0.29, "the_last_copy_is_bonded": "N to 3 Ru", "the_last_copy's_wavenumbers_cm-1": "538 561 622 934 1022 2847", "structure_Å": "N 4.44 5.93 1.62; H 4.89 5.98 2.55; N 4.15 8.63 1.62; H 4.61 8.68 2.55; N 5.02 0.54 1.62; H 5.48 0.59 2.55; N 4.73 3.24 1.62; H 5.19 3.29 2.55; N 7.03 4.85 0.77; H 7.39 4.89 1.73; N 6.73 7.55 0.77; H 7.10 7.59 1.73; N 6.44 10.24 0.77; H 6.81 10.28 1.73; N 7.32 2.16 0.77; H 7.69 2.20 1.73; N -0.39 9.50 0.98; H 0.04 9.55 1.92; N 0.49 1.42 0.98; H 0.92 1.46 1.92; N 0.20 4.11 0.98; H 0.62 4.16 1.92; N -0.09 6.81 0.98; H 0.33 6.85 1.92; N 9.74 6.51 0.12; H 9.15 6.45 0.95; N 9.45 9.20 0.12; H 8.85 9.14 0.95; N 10.33 1.12 0.12; H 9.73 1.06 0.95; N 10.04 3.82 0.12; H 9.44 3.75 0.95; N 2.63 3.01 0.09; H 3.05 3.06 1.05; N 2.33 5.71 0.09; H 2.76 5.75 1.05; N 2.04 8.40 0.09; H 2.47 8.45 1.05; N 2.92 0.32 0.09; H 3.34 0.36 1.05"}}, {"copies": 21, "per_nm²": 15.5, "each_further_copy_eV": {"rev-vdW-DF2": 1.99, "r²SCAN+rVV10": 2.11, "optB88-vdW": 1.89, "RPBE": 2.35, "range": "0.46 eV, 22% of their mean size (0.22 eV without RPBE)", "signs": "agree"}, "mean_of_all_copies_eV": {"rev-vdW-DF2": 0.17, "r²SCAN+rVV10": 0.19, "optB88-vdW": 0.18, "RPBE": 0.75}, "in_rev-vdW-DF2": {"copies_by_their_bonds": {"N to 3 Ru": 12, "N to 4 Ru": 4, "N to 2 Ru": 4, "N to 1 Ru": 1}, "bonds_to_the_slab_Å": {"N–Ru": "1.94 to 2.20"}, "to_the_nearest_other_copy_Å": "2.56 to 2.71", "mean_bader_charge_e": -0.61, "work_function_eV": 3.36, "largest_move_of_a_slab_atom_Å": 0.63, "the_last_copy_is_bonded": "N to 1 Ru", "the_last_copy's_wavenumbers_cm-1": "171 225 234 544 894 3194", "structure_Å": "N 9.47 9.20 0.11; H 8.86 9.16 0.94; N 6.44 10.25 0.76; H 6.82 10.31 1.72; N 7.33 2.16 0.76; H 7.79 2.21 1.69; N 9.94 3.85 0.06; H 9.46 3.79 0.98; N 0.53 1.39 1.01; H 0.96 1.32 1.94; N -0.40 9.51 0.97; H 0.02 9.55 1.90; N 0.24 4.15 0.97; H 0.63 4.31 1.91; N 6.73 7.55 0.76; H 7.10 7.59 1.73; N 7.03 4.85 0.76; H 7.41 4.87 1.72; N 5.03 0.54 1.63; H 5.47 0.59 2.56; N 9.75 6.51 0.11; H 9.16 6.42 0.95; N 4.15 8.63 1.62; H 4.59 8.68 2.55; N 4.74 3.24 1.63; H 5.18 3.29 2.56; N 2.91 0.32 0.09; H 3.34 0.36 1.05; N 2.63 3.01 0.09; H 3.04 3.06 1.05; N -0.10 6.80 0.99; H 0.32 6.85 1.93; N 2.04 8.40 0.09; H 2.47 8.45 1.05; N 2.33 5.70 0.08; H 2.75 5.75 1.04; N 4.44 5.93 1.62; H 4.88 5.98 2.55; N 10.21 1.05 0.04; H 9.72 1.04 0.95; N 10.75 2.58 2.13; H 11.30 2.07 2.85"}}], "denser_layers": "With 22 copies DFT's relaxations left no such layer: two copies came within bonding distance (1 start). So the last row is where the search ended, and a real layer may saturate before or after it.", "lower_structures": ["In rev-vdW-DF2, with 21 in the cell, a start in which two copies came within bonding distance ended 1.69 eV a cell lower, so that layer is at best metastable."], "whether_the_methods_agree_on_further_copies": {"margin_eV": 0.05, "on_each_member's_sign": {"agree": 5, "disagree": 1, "too_close_to_tell": 1}, "on_each_pair's_order": {"agree": 20, "disagree": 0, "too_close_to_tell": 1}}, "run_times": ["a search for a fragment's layers with the learned potential PET-MAD (128 atoms): 2,091 s on 16 vCPUs (AMD EPYC).", "anneals by molecular dynamics, and relaxations with a learned potential, and not DFT, 8 runs (82 to 124 atoms): 121 to 163 s each on one shared H100.", "relaxations with a learned potential, and not DFT, 8 runs (82 to 124 atoms): 1 to 3 s each on one shared H100.", "rev-vdW-DF2 relaxation of a slab in our DFT code, 32 runs (80 to 124 atoms): 45 to 657 s each on 16 vCPUs (AMD EPYC, Intel Xeon).", "rev-vdW-DF2 single point on a slab in our DFT code, with a search for lower electronic states, 9 runs (80 to 122 atoms): 29 to 1,187 s each on 16 vCPUs (AMD EPYC).", "r²SCAN+rVV10 single point on a slab in our DFT code, with a search for lower electronic states, 8 runs (80 to 122 atoms): 156 to 365 s each on 16 vCPUs (AMD EPYC).", "optB88-vdW single point on a slab in our DFT code, with a search for lower electronic states, 8 runs (80 to 122 atoms): 54 to 107 s each on 16 vCPUs (AMD EPYC).", "RPBE single point on a slab in our DFT code, with a search for lower electronic states, 8 runs (80 to 122 atoms): 37 to 107 s each on 16 vCPUs (AMD EPYC, Intel Xeon).", "rev-vdW-DF2 force constants of an adsorbate by finite differences in our DFT code, 7 runs (82 to 122 atoms): 288 to 381 s each on 16 vCPUs (AMD EPYC)."]}